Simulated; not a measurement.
{"formula": "MoO3", "space_group": "P-1", "property": "refractive index and optical absorption", "method": {"name": "r²SCAN by independent particles, moved to HSE06's gap, without excitons, local fields, phonons or spin–orbit coupling", "program": "dft", "known_error": "In our tests on 54 crystals with direct gaps over 1.2 eV, it missed the refractive index measured below the gap by 3% on average, while Abbe numbers were about a quarter too high, and absorption near the edge was often only half the measured."}, "notes": ["The onsets share the error of HSE06's gap. In our tests on 25 oxides of early transition metals to which it gave 2 to 4 eV, HSE06 missed the measured gap, mostly an edge of absorption, by 0.4 eV on average, and was usually too wide.", "The remaining notes are on the crystal's structure and ground state.", "The gap in r²SCAN is typically 20 to 30% too narrow, by our tests."], "structure": {"cell": {"a": 7.243, "b": 7.555, "c": 7.821, "alpha": 88.72, "beta": 88.91, "gamma": 88.82}, "sites": [["Mo", "2i", 0.2589, 0.0384, 0.288], ["Mo", "2i", 0.2493, 0.5331, 0.7085], ["Mo", "2i", 0.2508, 0.5419, 0.2129], ["Mo", "2i", 0.241, 0.0296, 0.7925], ["O", "2i", 0.0009, 0.9649, 0.7881], ["O", "2i", 0.0023, 0.4635, 0.2842], ["O", "2i", 0.2072, 0.0506, 0.5031], ["O", "2i", 0.2109, 0.5518, 0.9967], ["O", "2i", 0.2141, 0.2599, 0.7871], ["O", "2i", 0.2102, 0.7604, 0.2763], ["O", "2i", 0.2872, 0.2598, 0.224], ["O", "2i", 0.2891, 0.7605, 0.7133], ["O", "2i", 0.2889, 0.4838, 0.4968], ["O", "2i", 0.2917, 0.9825, 0.0032], ["O", "2i", 0.4975, 0.4634, 0.7884], ["O", "2i", 0.4993, 0.9641, 0.2924]], "relaxed_in": "r²SCAN", "starting_structure": "a guess, made by putting other elements into another crystal's structure, and relaxing or resizing it with learned potentials"}, "values": {"refractive_index_at_long_wavelengths": 2.37, "electronic_permittivity": 5.62, "refractive_index_at_589_nm": 2.5, "refractive_index_at_589_nm_by_polarisation": {"nearly perpendicular to the ab plane": 2.4, "at 11° from b": 2.49, "at 3° from a": 2.61}, "birefringence_at_long_wavelengths": 0.155, "birefringence_at_589_nm": 0.208, "abbe_number": 14, "onset_of_direct_absorption_at_1_per_μm_eV": 3.4, "onset_above_band_gap_eV": 0.49, "onset_of_direct_absorption_at_10_per_μm_eV": 3.87, "direct_absorption_at_589_nm_per_μm": 0, "efficiency_of_an_ideal_solar_cell_0.5_μm_thick_by_direct_absorption_percent": 1.9}, "measured": ["Measured on MoO3 (Pnma): electronic permittivity 5.7.", "Measured on MoO3 (Pnma): electronic permittivity 5.31.", "Measured on MoO3 (Pnma): refractive index 2.3."], "ground_state": {"method": "r²SCAN", "program": "dft", "energy_above_hull_meV_per_atom": 0, "magnetic_order": "none"}, "notes_on_the_results": {"notes": ["Every transition is moved up by 0.88 eV, which makes the least direct gap 2.91 eV, as in HSE06. That is also its band gap.", "The transition across r²SCAN's least direct gap, at Γ, is forbidden or nearly so: its Kane energy 2|p|²/m is under 0.01 eV. The first transition at that point whose mean Kane energy is 1 eV or more lies 0.93 eV higher.", "Direct absorption that is under 1 per μm, but can still matter in a thick piece, begins at the least direct gap of 2.91 eV.", "Some polarisation reaches 1 per μm at 3.35 eV, and at 3.65 eV all of them do, a spread of 0.30 eV. The first polarisation lies at 10° from a and the last at 11° from c, 84° apart.", "Up to 10 eV, the mean ε₂, smoothed, has peaks of 10 at 5.2 eV and 5.0 at 9.4 eV.", "Sunlight (AM1.5G) offers 2.4 mA/cm² above the band gap of 2.91 eV, of which a film 500 nm thick on a mirror, with no reflection at its front, absorbs 0.8. With only the radiative loss of a perfect absorber with that gap, a film's efficiency would be 1.9%."]}, "run_times": {"this_property": ["HSE06 single point with band energies (32 atoms, 24 k-points, bands at 4 k-points): 37 s on 32 vCPUs (AMD EPYC).", "r²SCAN single point with independent-particle optics, 2 runs (32 atoms, 48 k-points): 28 s (1 k-point for the optics, 85 empty bands) and 24 min (133 empty bands) on 16 vCPUs (AMD EPYC).", "Together these used 7.0 vCPU-hours."]}}